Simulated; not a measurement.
{"property": "hyperfine couplings of a paramagnetic defect, as ESR and ENDOR would see them", "host": "rutile SnO₂", "formula": "SnO2", "defect": "Mg on a site of Sn", "symbol": "Mg_Sn", "charge": 1, "spin_S": "3/2", "method": "Every coupling is calculated by DFT, and not measured, in the plane-wave PAW program VASP 6.6.1 (a patched build), with the tensors as in Szász, Hornos, Marsman and Gali (Phys. Rev. B 88, 075202). Each is under its method's name: the screened hybrid HSE06; DD-PBE0, an unscreened hybrid with a share of 1/ε∞ = 0.243 of exact exchange (with ε∞ from r²SCAN in our DFT code); the meta-GGA r²SCAN; or the GGA PBEsol. With less exact exchange a trapped carrier tends to spread further. The cell has 120 sites, on r²SCAN's lattice from our DFT code, with the Γ point alone, a cutoff of 405 eV and the PAW files Mg_pv, O and Sn_d_GW. The starting structure and the spin came from an earlier search over sites, shapes and spins, in r²SCAN and HSE06 in our DFT code. HSE06 relaxed it at that spin, aiming at forces under 0.05 eV/Å. Each method was then made self-consistent at that one structure and spin, from HSE06's orbitals. The contact term includes VASP's perturbative term for the core's polarisation at O, which VASP finds with a GGA's potential in every method. It leaves out the frozen core's polarisation at Mg and Sn. No zero-field splitting is given, since this method can't give one for spins on heavier atoms or on separate anions. The calculation is scalar-relativistic, with no spin–orbit coupling, and so has no g shift and no orbital term. It has no vibrations either. Nuclear spins, moments and abundances are from EasySpin's table, after Stone (IAEA INDC(NDS)-0658 and 0650).", "lab_check": "For nuclei other than transition-metal guests' own, the method passed its check against 73 measured couplings of 45 centres: HSE06's median error in a coupling's size was 7%, with 65 within 30%. DD-PBE0's was 7%, r²SCAN's 10% and PBEsol's 19%. HSE06's median error in 16 measured quadrupole couplings' sizes was 8%, and 58 of 71 centres had the point group of their source's model. Signs weren't checked, and many of the measured values were read from abstracts or from others' tables. Another 8 measured centres have no finished calculation.", "known_error": "In tests in HSE06 on a few centres, the largest coupling of the atom with the most spin changed by up to 7% in a cell twice as large (5 centres, in SiC, AlN, Si₃N₄ and HfO₂), by up to 3% with a higher cutoff and finer grids (9 centres), and by under 1% when relaxed further (10). In the first two of those tests, weaker couplings changed by up to 11% and 6%. All of those were at the Γ point. For five more centres in smaller cells of InGaZnO₄, In₂O₃ and ZnO, three of them at a mean-value point, the higher cutoff and finer grids changed none by over 4%. In narrower gaps the spin reaches further, and the errors are larger: for Se⁺ in Si, in PBEsol, 512 sites on a mesh changed the nearest Si's coupling by about 20%, and a weaker one by over a factor of two. Each PAW file was tested on a few small radicals or free ions, against all-electron X2C in PySCF in the same functional, with the coupling's operator by our own code. Each isotope below has VASP's error in a for the worst test with s-like spin, and for the worst with pure p or d spin, whose a comes from polarisation alone, where there was such a test. Those errors are percentages of the all-electron HSE06 value, and a positive one lies on the side away from zero. With p or d spin, much of r²SCAN's and PBEsol's difference from HSE06 in a is this error in the core's treatment, so b and the atoms' spins compare the functionals more fairly. The field gradients weren't tested in that way. Quadrupole couplings of B, Zn, Ga, Ge and In may be somewhat off. Searching 61 defects again, with three times the random moves, found a lower state at 7 of their 183 stable charges (4%).", "definitions": "Couplings are for H = S·A·I, with the state's whole spin S, and include the sign of the isotope's magnetic moment. The isotropic part a is the contact term. The axial part b is half of the dipolar principal value of largest size, so an axial tensor has a + 2b along its axis and a − b across it. At g = 2, 28.0 MHz splits a line by 1 mT. Vzz is the electric field gradient's principal value of largest size, and η is |Vxx − Vyy|/|Vzz|. In the methods other than HSE06, b and Vzz are from the principal values whose axes lie nearest to HSE06's. An atom's spin is the net spin, in electrons, of all the space that is nearer to it than to any other atom, so a vacancy's is shared among its neighbours. The parts by angular momentum are those within its PAW sphere, which misses much of a diffuse orbital and can take in some of a neighbour's. Places are in Å from the defect's middle. They and the axes are in the Cartesian frame of the primitive cell below. A small v is a vacancy.", "notes": ["The search met a lower state, at this charge or another, in which the host had rearranged further or another defect had formed. That state wasn't taken as a start.", "Another state, with Sz = 1/2, was relaxed too, and in HSE06 lies 0.00 eV above this one, which is too close to tell which is the ground state. That one has opposed spins, and so is a mixture of spin states, whose own energies usually lie further apart.", "In PBEsol a level is partly filled, or a filled one lies above an empty one, so there the state isn't a gapped ground state at this spin."], "structure_in_HSE06": {"in_words": "One Mg lies on a 6-fold site of Sn, with 6 O at 1.96 to 2.22 Å.", "atoms_as_element_x_y_z_spin": ["Mg 0.00 0.00 0.00 -0.01", "O 1.18 1.56 0.00 0.04", "O 0.65 -0.93 -1.64 0.02", "O 0.65 -0.93 1.64 0.02", "O -1.72 -1.35 0.00 0.93", "O -1.20 0.98 -1.59 0.92", "O -1.20 0.98 1.59 0.92"]}, "spin_on_all_atoms_by_element": {"HSE06": {"Mg": -0.01, "O": 3.06, "Sn": -0.04}, "DD-PBE0": {"Mg": -0.01, "O": 3.06, "Sn": -0.04}, "r²SCAN": {"Mg": -0.01, "O": 3.07, "Sn": -0.06}, "PBEsol": {"Mg": -0.01, "O": 3.08, "Sn": -0.07}}, "isotopes": {"²⁵Mg": {"I": "5/2", "γ/2π_MHz/T": -2.608, "Q_barn": 0.199, "natural_abundance_percent": 10.0, "tests_on_radicals": {"with s-like spin": {"all_electron_a_in_HSE06_MHz": -177, "VASP's_error_percent": {"HSE06": 0, "r²SCAN": -6, "PBEsol": 0}}, "VASP's_error_in_b_in_HSE06_percent": 1}}, "¹⁷O": {"I": "5/2", "γ/2π_MHz/T": -5.774, "Q_barn": -0.0256, "natural_abundance_percent": 0.038, "tests_on_radicals": {"with s-like spin": {"all_electron_a_in_HSE06_MHz": -275, "VASP's_error_percent": {"HSE06": 3, "r²SCAN": 15, "PBEsol": 6}}, "with pure p spin": {"all_electron_a_in_HSE06_MHz": -58.8, "VASP's_error_percent": {"HSE06": 5, "r²SCAN": 69, "PBEsol": 19}}, "VASP's_error_in_b_in_HSE06_percent": 2}}, "¹¹⁹Sn": {"I": "1/2", "γ/2π_MHz/T": -15.966, "natural_abundance_percent": 8.59, "tests_on_radicals": {"with s-like spin": {"all_electron_a_in_HSE06_MHz": -4108, "VASP's_error_percent": {"HSE06": -2, "r²SCAN": -3, "PBEsol": 4}}, "with pure p spin": {"all_electron_a_in_HSE06_MHz": -1134, "VASP's_error_percent": {"HSE06": -9, "r²SCAN": -22, "PBEsol": 8}}, "VASP's_error_in_b_in_HSE06_percent": 0}}}, "about_the_shells": "No symmetry was imposed on the runs. The approximate point group has those of the crystal's operations that keep the nearby atoms within 0.07 Å (0.2 Å in a flexible network, if its bonds match), and the main spins and their couplings within 15%, in HSE06 or on a mesh if one was run. Spins and tensors are averaged over it, since the supercell and its k-point often have less symmetry than the defect. Where they split like nuclei by more than that, the group found is too low. A shell is the nuclei of one element that lie about as far from the defect's middle and whose principal values match within about 5% of the largest, by symmetry or by chance. Its values are their mean, and its place, neighbours and axis are those of one of them. Only the defect's own atoms, those with the most spin and the most strongly coupled are given, and none that lies nearly as close to the defect's image in the next cell. The values are for one frozen structure, whose spin can be gathered on fewer atoms than ESR finds. A real centre that hops or tunnels between like distortions shows their average, and one on another of the host's sites may differ.", "approximate_point_group": "Cs", "shells": [{"nucleus": "²⁵Mg", "count": 1, "role": "the defect's own", "place_Å": "0.00 0.00 0.00", "from_the_nearest_atom_with_the_most_spin_Å": 2.18, "neighbours": "6 O at 1.96 to 2.22 Å", "spin_on_each_atom": {"HSE06": -0.011, "DD-PBE0": -0.011, "r²SCAN": -0.013, "PBEsol": -0.009}, "spin_in_its_sphere_in_HSE06": {"s": -0.002, "p": -0.003, "d": -0.001}, "isotropic_a_MHz": {"HSE06": 1.62, "DD-PBE0": 1.6, "r²SCAN": 1.65, "PBEsol": 1.41}, "axial_b_MHz": {"HSE06": 0.04, "DD-PBE0": 0.04, "r²SCAN": 0.04, "PBEsol": 0.02}, "principal_values_in_HSE06_MHz": [1.69, 1.6, 1.58], "quadrupole_coupling_eQVzz/h_MHz": {"HSE06": 8.15, "DD-PBE0": 8.1, "r²SCAN": 7.69, "PBEsol": 6.93}, "η_in_HSE06": 0.15}, {"nucleus": "¹⁷O", "count": 3, "role": "the one with the most spin in HSE06", "place_Å": "-1.20 0.98 -1.59", "neighbours": "2 Sn at 2.16 to 2.18 Å and 1 Mg at 2.22 Å", "spin_on_each_atom": {"HSE06": 0.923, "DD-PBE0": 0.922, "r²SCAN": 0.825, "PBEsol": 0.619}, "spin_in_its_sphere_in_HSE06": {"s": 0.013, "p": 0.729}, "isotropic_a_MHz": {"HSE06": -17.1, "DD-PBE0": -16.9, "r²SCAN": -32.4, "PBEsol": -7.53}, "core's_part_of_a_in_HSE06_MHz": 38.5, "axial_b_MHz": {"HSE06": -44.3, "DD-PBE0": -44.2, "r²SCAN": -39.8, "PBEsol": -27.9}, "principal_values_in_HSE06_MHz": [-106, 27.4, 27.0], "axis_of_b_in_HSE06": "0.70 0.71 -0.01", "quadrupole_coupling_eQVzz/h_MHz": {"HSE06": -14.1, "DD-PBE0": -14.1, "r²SCAN": -12.0, "PBEsol": -6.44}, "η_in_HSE06": 0.27}, {"nucleus": "¹¹⁹Sn", "count": 2, "place_Å": "-2.74 2.49 -1.59", "from_the_nearest_atom_with_the_most_spin_Å": 2.16, "neighbours": "6 O at 2.01 to 2.16 Å", "spin_on_each_atom": {"HSE06": -0.006, "DD-PBE0": -0.006, "r²SCAN": -0.008, "PBEsol": -0.006}, "spin_in_its_sphere_in_HSE06": {"s": -0.004, "p": -0.007, "d": -0.002, "f": 0.001}, "isotropic_a_MHz": {"HSE06": 48.1, "DD-PBE0": 48.2, "r²SCAN": 54.0, "PBEsol": 64.3}, "axial_b_MHz": {"HSE06": 1.8, "DD-PBE0": 1.78, "r²SCAN": 1.79, "PBEsol": 1.34}, "principal_values_in_HSE06_MHz": [51.7, 46.9, 45.7], "axis_of_b_in_HSE06": "0.73 -0.68 -0.06"}, {"nucleus": "¹¹⁹Sn", "count": 2, "place_Å": "-2.70 -2.41 -1.65", "from_the_nearest_atom_with_the_most_spin_Å": 2.2, "neighbours": "6 O at 2.02 to 2.20 Å", "spin_on_each_atom": {"HSE06": -0.007, "DD-PBE0": -0.007, "r²SCAN": -0.008, "PBEsol": -0.006}, "spin_in_its_sphere_in_HSE06": {"s": -0.003, "p": -0.007, "d": -0.003, "f": 0.001}, "isotropic_a_MHz": {"HSE06": 42.2, "DD-PBE0": 42.3, "r²SCAN": 49.2, "PBEsol": 62.8}, "axial_b_MHz": {"HSE06": 1.89, "DD-PBE0": 1.87, "r²SCAN": 1.85, "PBEsol": 1.24}, "principal_values_in_HSE06_MHz": [46.0, 41.2, 39.3], "axis_of_b_in_HSE06": "0.52 0.50 0.69"}, {"nucleus": "¹¹⁹Sn", "count": 2, "place_Å": "-0.19 -0.05 3.22", "from_the_nearest_atom_with_the_most_spin_Å": 2.18, "neighbours": "6 O at 2.00 to 2.18 Å", "spin_on_each_atom": {"HSE06": -0.006, "DD-PBE0": -0.006, "r²SCAN": -0.008, "PBEsol": -0.007}, "spin_in_its_sphere_in_HSE06": {"s": -0.003, "p": -0.007, "d": -0.003, "f": 0.001}, "isotropic_a_MHz": {"HSE06": 39.9, "DD-PBE0": 40.1, "r²SCAN": 48.6, "PBEsol": 68.1}, "axial_b_MHz": {"HSE06": 2.01, "DD-PBE0": 1.99, "r²SCAN": 1.98, "PBEsol": 1.57}, "principal_values_in_HSE06_MHz": [43.9, 38.9, 36.9], "axis_of_b_in_HSE06": "-0.55 0.61 -0.57"}, {"nucleus": "¹¹⁹Sn", "count": 2, "place_Å": "2.11 2.43 -1.58", "from_the_nearest_atom_with_the_most_spin_Å": 3.61, "neighbours": "6 O at 2.02 to 2.08 Å", "spin_on_each_atom": {"HSE06": -0.001, "DD-PBE0": -0.001, "r²SCAN": -0.001, "PBEsol": -0.002}, "spin_in_its_sphere_in_HSE06": {"d": 0.001}, "isotropic_a_MHz": {"HSE06": 7.33, "DD-PBE0": 7.26, "r²SCAN": 16.3, "PBEsol": 19.6}, "axial_b_MHz": {"HSE06": -0.44, "DD-PBE0": -0.44, "r²SCAN": -0.41, "PBEsol": -0.29}, "principal_values_in_HSE06_MHz": [7.88, 7.65, 6.45], "axis_of_b_in_HSE06": "0.71 0.51 -0.49"}, {"nucleus": "¹¹⁹Sn", "count": 2, "place_Å": "2.10 -2.34 1.61", "from_the_nearest_atom_with_the_most_spin_Å": 4.26, "neighbours": "6 O at 2.02 to 2.08 Å", "spin_on_each_atom": {"HSE06": -0.001, "DD-PBE0": -0.001, "r²SCAN": -0.001, "PBEsol": -0.001}, "spin_in_its_sphere_in_HSE06": {"p": -0.001}, "isotropic_a_MHz": {"HSE06": 7.58, "DD-PBE0": 7.58, "r²SCAN": 13.8, "PBEsol": 19.1}, "axial_b_MHz": {"HSE06": -0.16, "DD-PBE0": -0.15, "r²SCAN": -0.19, "PBEsol": -0.15}, "principal_values_in_HSE06_MHz": [7.87, 7.59, 7.27]}, {"nucleus": "¹¹⁹Sn", "count": 2, "place_Å": "-5.03 0.02 -3.21", "from_the_nearest_atom_with_the_most_spin_Å": 4.26, "neighbours": "6 O at 2.06 to 2.10 Å", "spin_on_each_atom": {"HSE06": 0.0, "DD-PBE0": 0.0, "r²SCAN": 0.0, "PBEsol": -0.001}, "spin_in_its_sphere_in_HSE06": {"d": 0.001}, "isotropic_a_MHz": {"HSE06": 6.86, "DD-PBE0": 6.9, "r²SCAN": 11.9, "PBEsol": 12.6}, "axial_b_MHz": {"HSE06": -0.37, "DD-PBE0": -0.37, "r²SCAN": -0.31, "PBEsol": -0.25}, "principal_values_in_HSE06_MHz": [7.27, 7.18, 6.12], "axis_of_b_in_HSE06": "0.71 -0.26 0.66"}], "agreement_between_methods": {"about": "Each is against HSE06. The overlap is 1 − Σ|s − s′|/Σ(|s| + |s′|) over all atoms, and is 1 where their spins are the same. The counts and the mean are over the shells above that have a principal value of 5 MHz or more in HSE06, and the mean is of the changes' sizes, in the principal value whose axis lies nearest to that of HSE06's largest. DD-PBE0 has nearly HSE06's share of exact exchange in this host, so their agreement is little test.", "DD-PBE0": {"overlap_of_the_atoms'_spins": 1.0, "shells_with_the_same_sign_of_a": "7 of 7", "same_strongest_shell": true, "mean_change_in_the_largest_principal_value_percent": 0}, "r²SCAN": {"overlap_of_the_atoms'_spins": 0.9, "shells_with_the_same_sign_of_a": "7 of 7", "same_strongest_shell": true, "mean_change_in_the_largest_principal_value_percent": 45}, "PBEsol": {"overlap_of_the_atoms'_spins": 0.7, "shells_with_the_same_sign_of_a": "7 of 7", "same_strongest_shell": false, "mean_change_in_the_largest_principal_value_percent": 79}}, "host_crystal": {"space_group": "P4_2/mnm", "primitive_cell_Å": ["0.0000 0.0000 3.2007", "4.7596 0.0000 0.0000", "0.0000 4.7596 0.0000"], "supercell_matrix": [[-2, 2, -1], [2, -1, -2], [-2, -2, 1]], "nearest_image_Å": 12.4}, "run_times": ["a rough start in PBEsol or PBEsol+U, an HSE06 relaxation, and the couplings in HSE06 and then in the three other methods, in VASP (120 atoms): 5,646 s on 16 vCPUs (AMD EPYC).", "a rough start in PBEsol or PBEsol+U and an HSE06 relaxation of the other state, in VASP (120 atoms): 4,845 s on 16 vCPUs (AMD EPYC)."]}